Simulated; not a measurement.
{"material": "amorphous Al₀.₈Si₀.₂O₁.₃₇N₀.₁₅ on GaN", "family": "amorphous insulators on GaN and silicon carbide", "design": {"channel": "GaN", "host": "Al", "guest": "Si", "share": 0.2, "nitrogen": 0.1}, "what": "one cell of amorphous Al₀.₈Si₀.₂O₁.₃₇N₀.₁₅", "formula": "Al40N8O68Si10", "method": "Quenched from the melt with the learned potential PET-MAD, which also gave the vibrations, and relaxed with its cell in r²SCAN (our DFT code). The gap with vibrations is from one snapshot, so its difference from the gap at rest is noisy. A gap is at Γ. It passes over one filled level for every 20 anions, and up to as many empty ones that are spread over fewer than ten atoms. Our DFT code is version 0.2.0, and VASP is version 6.6.1, in our patched build r10. PET-MAD gives forces in two ways, as the gradient of its energy and by a quicker direct prediction, which needn't agree with it. This cell was quenched with the gradient, and the glasses in the method's own check against measurements with the direct forces. The optical permittivity is from r²SCAN in VASP.", "check_against_measurements": {"summary": "Barriers for holes were compared with 18 photoemission values from three groups, mostly of simple oxides on GaN. A change of insulator within one group's values was 0.63 eV off, against 1.03 eV for predicting no change, but among the metal oxides alone it was hardly better than predicting no change. Barriers for electrons failed the same check (1.6 eV off, no better than no change), and oxynitrides, the interface's own dipole and the other properties are unchecked.", "properties": {"barrier for holes": {"bar": "missed, with an error in a change of 0.63 eV, where 0.5 was allowed and predicting no change gives 1.03", "least_change_taken_as_resolved": "0.65 eV"}}, "failed": {"barrier for electrons": "an error in a change of 1.63 eV, against a bar of 0.50 and 1.60 for predicting no change"}}, "known_limit": "Against 12 measured cases on GaN and SiC, ten of this method's conduction edges were within about 0.8 eV, as often high as low. MgO's was about 3 eV too low, and that of an oxide of Al and Ti 1.5 eV too high. So a change in the barrier for electrons between insulators was no better than predicting none.", "caveats": ["By our own rule, a cell is partly crystallised if its cations' strongest Bragg peak is over half a perfect crystal's. Glassy ones have 0.15 to 0.4 of it, and some lie between.", "The hybrid's gaps of these glasses can miss those of real films by about 2 eV either way. Silica's is 9.9 eV against a measured 8.9 (Afanas'ev and Stesmans, 2000), and MgO's barriers on GaN are 2.3 eV for holes and 0.1 for electrons, against a measured 1.2 and 2.8 (Supardan and colleagues, 2019)."], "quench_ps": 13.8, "partly_crystallised": false, "density_g_cm3": 2.7, "optical_permittivity_zz": 2.628, "gap_ev": {"r2scan": 4.027, "hse06": 5.054, "dielectric_dependent_pbe0": 7.036, "dielectric_dependent_pbe0_with_vibrations": 6.963}, "cations": {"Al": {"anions_around": 4.425, "median_bond_angstrom": 1.834}, "Si": {"anions_around": 4.0, "median_bond_angstrom": 1.642}}, "largest_force_left_ev_angstrom": 0.047, "structure_from_learned_potential": {"lattice_angstrom": [[11.654, 0.0, 0.0], [0.0, 11.654, 0.0], [0.0, 0.0, 11.654]], "sites_fractional": [["Al", 0.4162, 0.3225, 0.4293], ["Al", 0.9253, 0.2486, 0.8714], ["O", 0.586, 0.0624, 0.8959], ["O", 0.1957, 0.0297, 0.9786], ["Al", 0.9156, 0.6823, 0.7532], ["Al", 0.203, 0.4901, 0.4936], ["O", 0.7534, 0.7377, 0.279], ["Al", 0.4327, 0.8057, 0.0995], ["Si", 0.5802, 0.522, 0.4127], ["O", 0.161, 0.6011, 0.5922], ["O", 0.2252, 0.1047, 0.7677], ["N", 0.7631, 0.6391, 0.701], ["Al", 0.0452, 0.8858, 0.6796], ["O", 0.973, 0.4801, 0.2112], ["Al", 0.5068, 0.1524, 0.5998], ["O", 0.0258, 0.1426, 0.4506], ["Al", 0.1363, 0.265, 0.4612], ["O", 0.0982, 0.8395, 0.535], ["Al", 0.1724, 0.8568, 0.9642], ["O", 0.2798, 0.9019, 0.6508], ["O", 0.8952, 0.4953, 0.5738], ["O", 0.1624, 0.614, 0.1749], ["Al", 0.1299, 0.7044, 0.4563], ["O", 0.8314, 0.8705, 0.0838], ["N", 0.8534, 0.0208, 0.5048], ["O", 0.2543, 0.6122, 0.4077], ["O", 0.4488, 0.0356, 0.3319], ["Si", 0.268, 0.2788, 0.2227], ["Al", 0.3079, 0.0503, 0.6454], ["O", 0.3683, 0.1952, 0.6445], ["O", 0.8286, 0.4018, 0.3795], ["Al", 0.995, 0.3628, 0.6224], ["O", 0.5304, 0.6504, 0.3818], ["O", 0.8919, 0.2312, 0.6108], ["O", 0.4066, 0.0508, 0.0486], ["Al", 0.146, 0.6341, 0.7482], ["Al", 0.6447, 0.7457, 0.7079], ["O", 0.0979, 0.8681, 0.104], ["O", 0.2511, 0.0175, 0.2115], ["Al", 0.3083, 0.1, 0.3401], ["O", 0.8829, 0.8557, 0.6978], ["N", 0.3176, 0.5174, 0.009], ["Al", 0.8919, 0.4174, 0.0997], ["Al", 0.7536, 0.1681, 0.1727], ["Al", 0.7273, 0.1221, 0.9044], ["O", 0.7079, 0.3996, 0.6453], ["O", 0.7804, 0.2376, 0.8241], ["Al", 0.2346, 0.8579, 0.2077], ["O", 0.965, 0.3597, 0.7734], ["Al", 0.8874, 0.7607, 0.3601], ["O", 0.6681, 0.8099, 0.8465], ["Al", 0.5361, 0.1624, 0.2989], ["O", 0.5124, 0.2076, 0.4646], ["O", 0.3833, 0.5625, 0.2203], ["N", 0.9989, 0.6419, 0.3681], ["O", 0.9378, 0.333, 0.9897], ["Si", 0.9517, 0.1064, 0.5672], ["O", 0.6866, 0.5726, 0.4936], ["Al", 0.378, 0.6632, 0.3287], ["O", 0.9522, 0.7001, 0.1484], ["Al", 0.814, 0.8713, 0.8368], ["O", 0.6306, 0.4616, 0.299], ["O", 0.0503, 0.7433, 0.7156], ["O", 0.6738, 0.237, 0.3121], ["Al", 0.5519, 0.0275, 0.0476], ["Al", 0.7101, 0.8104, 0.1507], ["O", 0.0311, 0.0375, 0.6574], ["Al", 0.9182, 0.0406, 0.3632], ["Al", 0.9853, 0.4584, 0.8944], ["O", 0.2658, 0.0499, 0.484], ["O", 0.8878, 0.534, 0.9974], ["O", 0.0102, 0.5688, 0.7965], ["O", 0.7723, 0.0111, 0.8124], ["O", 0.8007, 0.7747, 0.4834], ["O", 0.8651, 0.1082, 0.2484], ["O", 0.9436, 0.8925, 0.3047], ["N", 0.3961, 0.2482, 0.2869], ["O", 0.6403, 0.1516, 0.6694], ["O", 0.4587, 0.7132, 0.9679], ["O", 0.6043, 0.8708, 0.3996], ["O", 0.7869, 0.1373, 0.0319], ["O", 0.7076, 0.6861, 0.0515], ["Si", 0.2742, 0.524, 0.1467], ["Al", 0.4243, 0.853, 0.6223], ["O", 0.6047, 0.1107, 0.1644], ["Si", 0.2791, 0.0771, 0.0828], ["Al", 0.6026, 0.7572, 0.9687], ["Al", 0.3291, 0.646, 0.9181], ["O", 0.224, 0.4065, 0.2044], ["O", 0.13, 0.2692, 0.6278], ["O", 0.291, 0.3321, 0.8355], ["Si", 0.7614, 0.5241, 0.6122], ["Si", 0.0308, 0.605, 0.2221], ["O", 0.6663, 0.8913, 0.6469], ["O", 0.211, 0.7334, 0.882], ["O", 0.474, 0.0047, 0.6562], ["O", 0.2704, 0.5507, 0.8005], ["O", 0.7781, 0.3416, 0.1648], ["O", 0.0943, 0.9231, 0.8367], ["O", 0.4981, 0.7421, 0.6839], ["O", 0.19, 0.211, 0.3229], ["O", 0.2938, 0.8415, 0.0587], ["Al", 0.6658, 0.7386, 0.4074], ["Al", 0.2319, 0.8975, 0.4866], ["O", 0.4865, 0.4463, 0.4726], ["N", 0.5785, 0.8713, 0.0816], ["Si", 0.2488, 0.4459, 0.9009], ["N", 0.0653, 0.4059, 0.4727], ["Al", 0.9603, 0.862, 0.1557], ["O", 0.0205, 0.1387, 0.8757], ["Al", 0.466, 0.8888, 0.3558], ["Al", 0.2482, 0.2534, 0.7207], ["Al", 0.7991, 0.8969, 0.5737], ["Al", 0.7519, 0.2609, 0.6775], ["N", 0.3894, 0.8002, 0.2496], ["O", 0.8892, 0.7529, 0.8935], ["O", 0.1217, 0.4358, 0.9444], ["O", 0.1844, 0.8274, 0.3507], ["O", 0.3817, 0.8406, 0.4766], ["Al", 0.8572, 0.6782, 0.0213], ["O", 0.2793, 0.3567, 0.4815], ["Si", 0.7296, 0.3631, 0.2958], ["O", 0.2507, 0.2112, 0.1016], ["Al", 0.6251, 0.0091, 0.7431], ["Al", 0.9443, 0.486, 0.4211], ["Si", 0.1252, 0.0582, 0.8555]]}, "structure_after_r2scan": {"lattice_angstrom": [[11.674, -0.0, -0.179], [-0.0, 11.805, 0.035], [-0.179, 0.035, 11.429]], "sites_fractional": [["Al", 0.4156, 0.3261, 0.4288], ["Al", 0.9294, 0.2482, 0.8728], ["O", 0.5864, 0.0617, 0.8931], ["O", 0.1915, 0.027, 0.9757], ["Al", 0.9132, 0.6807, 0.7546], ["Al", 0.202, 0.4905, 0.4941], ["O", 0.7567, 0.7433, 0.2749], ["Al", 0.4336, 0.8081, 0.0986], ["Si", 0.581, 0.5252, 0.407], ["O", 0.1568, 0.5995, 0.5922], ["O", 0.2257, 0.1028, 0.7682], ["N", 0.7631, 0.6357, 0.7023], ["Al", 0.0399, 0.8818, 0.6785], ["O", 0.9678, 0.4832, 0.2162], ["Al", 0.5074, 0.1521, 0.6033], ["O", 0.0272, 0.1412, 0.4519], ["Al", 0.135, 0.2657, 0.4601], ["O", 0.1014, 0.8404, 0.5356], ["Al", 0.1713, 0.8534, 0.9611], ["O", 0.2855, 0.9017, 0.6558], ["O", 0.8981, 0.4952, 0.5744], ["O", 0.1576, 0.6097, 0.1728], ["Al", 0.132, 0.7042, 0.4599], ["O", 0.8317, 0.8804, 0.0725], ["N", 0.8573, 0.0177, 0.5056], ["O", 0.256, 0.6153, 0.4127], ["O", 0.4481, 0.0379, 0.3398], ["Si", 0.2646, 0.2776, 0.2197], ["Al", 0.3107, 0.0487, 0.6489], ["O", 0.3706, 0.1922, 0.6499], ["O", 0.8246, 0.4049, 0.3804], ["Al", 0.9962, 0.3618, 0.6208], ["O", 0.5328, 0.654, 0.3809], ["O", 0.8934, 0.2293, 0.6092], ["O", 0.4048, 0.0543, 0.0443], ["Al", 0.1412, 0.6331, 0.7493], ["Al", 0.6484, 0.7452, 0.7072], ["O", 0.0991, 0.863, 0.1025], ["O", 0.2523, 0.018, 0.2099], ["Al", 0.3072, 0.1007, 0.3421], ["O", 0.8808, 0.8583, 0.7042], ["N", 0.319, 0.5178, 0.012], ["Al", 0.8905, 0.4122, 0.1015], ["Al", 0.7452, 0.171, 0.1784], ["Al", 0.7275, 0.1227, 0.9035], ["O", 0.7128, 0.3977, 0.6434], ["O", 0.7848, 0.2356, 0.8238], ["Al", 0.2368, 0.8599, 0.2061], ["O", 0.9679, 0.3587, 0.774], ["Al", 0.8904, 0.7644, 0.3611], ["O", 0.6727, 0.8111, 0.847], ["Al", 0.5324, 0.164, 0.3027], ["O", 0.512, 0.2128, 0.4684], ["O", 0.3787, 0.5627, 0.2287], ["N", 0.0, 0.645, 0.3681], ["O", 0.9443, 0.3296, 0.9949], ["Si", 0.9536, 0.1055, 0.5689], ["O", 0.6908, 0.5711, 0.4894], ["Al", 0.3771, 0.6678, 0.3323], ["O", 0.9488, 0.7, 0.1437], ["Al", 0.8186, 0.8721, 0.8501], ["O", 0.6287, 0.4682, 0.2897], ["O", 0.0434, 0.7389, 0.7086], ["O", 0.6672, 0.2448, 0.3117], ["Al", 0.5502, 0.0293, 0.0459], ["Al", 0.7146, 0.8171, 0.1436], ["O", 0.0341, 0.0357, 0.6631], ["Al", 0.9197, 0.039, 0.3627], ["Al", 0.9877, 0.4554, 0.8963], ["O", 0.2658, 0.0482, 0.486], ["O", 0.8837, 0.5257, 0.9955], ["O", 0.0092, 0.569, 0.8019], ["O", 0.7741, 0.0094, 0.818], ["O", 0.8042, 0.7752, 0.4843], ["O", 0.8595, 0.1149, 0.2549], ["O", 0.9439, 0.8938, 0.2999], ["N", 0.3931, 0.2476, 0.2858], ["O", 0.6447, 0.1485, 0.6687], ["O", 0.4565, 0.7135, 0.9669], ["O", 0.6083, 0.8717, 0.3966], ["O", 0.7778, 0.1421, 0.0372], ["O", 0.7083, 0.6902, 0.0488], ["Si", 0.2717, 0.523, 0.1493], ["Al", 0.4281, 0.8538, 0.6277], ["O", 0.6, 0.1079, 0.1704], ["Si", 0.2775, 0.0777, 0.0788], ["Al", 0.5988, 0.7592, 0.9646], ["Al", 0.3272, 0.6441, 0.918], ["O", 0.222, 0.4045, 0.2023], ["O", 0.1313, 0.2689, 0.6283], ["O", 0.2941, 0.3325, 0.8382], ["Si", 0.7646, 0.5221, 0.6117], ["Si", 0.0283, 0.6067, 0.2222], ["O", 0.6652, 0.89, 0.6435], ["O", 0.2069, 0.7292, 0.8801], ["O", 0.4774, 0.0049, 0.6583], ["O", 0.2676, 0.5488, 0.7998], ["O", 0.7735, 0.3433, 0.1624], ["O", 0.0922, 0.9185, 0.8337], ["O", 0.5005, 0.7417, 0.6901], ["O", 0.1884, 0.2109, 0.322], ["O", 0.295, 0.8436, 0.0546], ["Al", 0.6686, 0.7409, 0.4027], ["Al", 0.2346, 0.8972, 0.4882], ["O", 0.4894, 0.4486, 0.4663], ["N", 0.5778, 0.8732, 0.0776], ["Si", 0.2505, 0.4449, 0.902], ["N", 0.0647, 0.4054, 0.47], ["Al", 0.961, 0.8602, 0.1487], ["O", 0.0184, 0.135, 0.8744], ["Al", 0.468, 0.892, 0.3581], ["Al", 0.2512, 0.2502, 0.7236], ["Al", 0.7978, 0.8972, 0.5741], ["Al", 0.7544, 0.2589, 0.6742], ["N", 0.3907, 0.8025, 0.25], ["O", 0.8925, 0.7481, 0.8966], ["O", 0.1251, 0.4322, 0.9466], ["O", 0.1872, 0.8275, 0.3501], ["O", 0.3852, 0.8428, 0.4789], ["Al", 0.8535, 0.6669, 0.0174], ["O", 0.2802, 0.3598, 0.4822], ["Si", 0.7247, 0.3681, 0.2928], ["O", 0.2461, 0.2098, 0.097], ["Al", 0.6282, 0.0053, 0.7429], ["Al", 0.9436, 0.4873, 0.4175], ["Si", 0.1202, 0.0544, 0.8469]]}, "run_times": ["r²SCAN and HSE06 on the channel's crystal in our DFT code (4 atoms): 11 s on 16 vCPUs (Intel Xeon).", "melt and quench of the insulator on the channel with PET-MAD, 10 runs (303 atoms): 729 to 2,901 s each on 16 vCPUs (AMD EPYC, Intel Xeon).", "r²SCAN relaxation of the stack in our DFT code, 10 runs (393 atoms): 311 to 972 s each on 16 vCPUs (AMD EPYC, Intel Xeon).", "melt, quench and vibrations of the glass with PET-MAD, on its energy's gradient, 6 runs (126 atoms): 3,563 to 4,155 s each on 4 vCPUs (AMD EPYC).", "r²SCAN relaxation of the glass in our DFT code, 6 runs (126 atoms): 113 to 587 s each on 16 vCPUs (AMD EPYC, Intel Xeon).", "levels of the glass in our DFT code, once with HSE06 and twice with dielectric-dependent PBE0, 6 runs (126 atoms): 143 to 424 s each on 16 vCPUs (AMD EPYC, Intel Xeon)."]}